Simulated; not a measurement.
{"formula": "C4H14CoN2O6P2", "space_group": "C2/c", "property": "band gap", "method": {"name": "HSE06, without phonons or spin–orbit coupling", "program": "dft", "known_error": "In our tests on 44 magnetic insulators of 3d metals, HSE06 missed the measured gap, mostly an edge of absorption, by 0.7 eV on average, and was usually too wide."}, "notes": ["Excitations within a partly filled d shell can absorb light far below this gap.", "Coordinates of k are in the reciprocal axes of the conventional cell.", "The remaining notes are on the crystal's structure and ground state.", "r²SCAN+rVV10 can choose the wrong magnetic order, or give one to a crystal that really has none."], "values": {"band_gap_eV": 5.35, "gap_type": "direct", "valence_top_at": "zone-boundary point k = (1, 0, −0.5)", "conduction_bottom_at": "zone-boundary point k = (1, 0, −0.5)", "least_direct_gap_eV": 5.35}, "structure": {"cell": {"a": 17.283, "b": 7.291, "c": 8.715, "beta": 104.72}, "sites": [["N", "8f", 0.1904, 0.1105, 0.4875], ["H", "8f", -0.004, 0.1605, 0.0933], ["H", "8f", 0.1181, 0.3235, 0.5365], ["H", "8f", 0.164, 0.0113, 0.5471], ["H", "8f", 0.1619, 0.1111, 0.3651], ["H", "8f", 0.1963, 0.4579, 0.3659], ["H", "8f", 0.2055, 0.2778, 0.688], ["H", "8f", 0.2215, 0.4311, 0.0528], ["Co", "4e", 0, 0.586, 0.25], ["C", "8f", 0.1815, 0.291, 0.5598], ["C", "8f", 0.2242, 0.4392, 0.4922], ["P", "8f", 0.0688, 0.2447, 0.0869], ["O", "8f", 0.0685, 0.2637, 0.9124], ["O", "8f", 0.073, 0.4279, 0.1735], ["O", "8f", 0.1364, 0.1176, 0.1709]], "relaxed_in": "r²SCAN+rVV10", "starting_structure": "a measured one from the Crystallography Open Database"}, "ground_state": {"method": "r²SCAN+rVV10", "program": "dft", "energy_above_hull_meV_per_atom": 126, "band_gap_eV": 2.52, "magnetic_order": "antiferromagnetic"}, "run_times": {"this_property": ["HSE06 single point with band energies (58 atoms, 15 k-points, bands at 5 k-points, spin-polarised): 2.6 min on 16 vCPUs (AMD EPYC)."]}}